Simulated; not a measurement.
{"formula": "YRu4Sn6", "space_group": "I-42m", "property": "phonon-limited electrical resistivity", "method": {"name": "Harmonic phonons and their coupling to the electrons by linear response in PBEsol, with spin–orbit coupling, and then the Boltzmann equation, whose result our own script scales to the converged plasma energy", "program": "dft", "known_error": "In our tests on 16 heavy metals it gave 0.6 to 1.3 times the measured resistivities, and typically 0.85 times."}, "notes": ["The mesh of phonons stands for a supercell 14 Å wide. The electrons' smearing of 0.4 eV, with which the phonons were calculated, can hide a weak charge-density wave. For the sums over the Fermi surface, the phonons and their coupling were interpolated onto a much denser mesh.", "The resistivity that is given without an axis is the inverse of the conductivity's mean over directions, the mean free path is a mean too, and the plasma energy a root mean square.", "The mean free path isn't scaled to the converged plasma energy, and its convergence with the mesh for the Fermi surface wasn't checked. With an eighth of the points on the mesh for the Fermi surface, the resistivity comes out within 1%, and the wire's differs by under 1%. The full mesh's density of states is within 3% of the converged one. The phonons' own mesh wasn't refined.", "In our tests on 19 superconductors, which were without spin–orbit coupling, λ in PBEsol missed the value inferred from experiment by a factor of 1.4 on average.", "It's in PBEsol since we don't run r²SCAN's linear response with spin–orbit coupling."], "caution": "Some of these results are doubtful; see the notes after them.", "values": {"resistivity_300K_microohm_cm": 230, "resistivity_by_axis_300K_microohm_cm": {"a": 240, "c": 220}, "resistivity_rise_300K_percent_per_K": 0.35, "resistivity_77K_microohm_cm": 43, "resistivity_of_8nm_wire_along_best_of_three_axes_300K_microohm_cm": 250, "current_weighted_mean_free_path_300K_nm": 1.8, "drude_lifetime_300K_fs": 9.1, "electronic_thermal_conductivity_by_wiedemann_franz_300K_W_per_m_K": 3.1, "plasma_energy_eV": 1.5, "plasma_energy_by_axis_eV": {"a": 1.5, "c": 1.6}, "root_mean_square_fermi_speed_1e6_m_per_s": 0.17, "states_of_both_spins_at_fermi_level_per_eV_per_atom": 0.63, "electron_phonon_coupling_lambda": 0.41, "transport_electron_phonon_coupling": 0.43, "phonon_energy_below_which_half_of_the_transport_coupling_lies_meV": 13, "phonon_energy_below_which_half_of_the_resistivity_at_77K_lies_meV": 10}, "structure": {"cell": {"a": 6.865, "c": 9.802}, "sites": [["Y", "2a", 0, 0, 0], ["Ru", "8i", 0.1743, 0.1743, 0.4227], ["Sn", "4c", 0, 0.5, 0], ["Sn", "8i", 0.1743, 0.1743, 0.7063]], "relaxed_in": "r²SCAN", "starting_structure": "a calculated one from the Materials Project"}, "ground_state": {"method": "r²SCAN", "program": "dft", "energy_above_hull_meV_per_atom": 0, "magnetic_order": "none"}, "notes_on_the_results": {"notes": ["The values aren't for the structure given, but for the one to which it relaxes again in PBEsol without spin–orbit coupling, where its volume is 1.7% smaller.", "In μΩ cm, the resistivity is 1207 times the transport coupling, λ_tr, over the square of the plasma energy in eV, times 0.97 for how fully 300 K excites the phonons, and times 1.08 for the rest: the current favours the states that scatter least, and the bands change within kT of the Fermi level. The rise with temperature and the value at 77 K are by Ziman's formula, which at 77 K lay 10 to 80% above the full Boltzmann equation in our tests.", "The mean free path is so short that a real crystal's resistivity would begin to saturate, below the value given. The wire is a square one along c, the best of three directions at right angles, whose walls scatter every electron diffusely. Wires in other directions may differ: in our two tests on cubic metals, they gave up to 7% more in NiAl, and about twice as much in ReO₃."]}, "run_times": {"this_property": ["PBEsol single point, 2 runs (11 atoms): 8 s (75 k-points) and 32 s (400 k-points) on 4 vCPUs (Intel Xeon).", "PBEsol relaxation (11 atoms, 200 k-points, 5 steps): 32 s on 4 vCPUs (Intel Xeon).", "PBEsol+SOC DFPT electron–phonon coupling with its ground state, Boltzmann resistivity and Eliashberg equations (11 atoms, 4×4×4 k-mesh, 2×2×2 q-mesh, 12×12×12 fine k- and q-mesh): 55 min on 60 vCPUs (Intel Xeon).", "Together these used 55 vCPU-hours."]}}